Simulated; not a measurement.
{"formula": "In2Sn5", "space_group": "Immm", "property": "electric field gradients and quadrupole couplings", "method": {"name": "r²SCAN", "program": "dft", "known_error": "In our tests on 74 crystals, 83 quadrupole couplings of various elements lay typically 10% from the measured ones, and within 25% four times in five, though small ones can be far off."}, "notes": ["The gradients are for atoms at rest. Vzz is the tensor's principal value of largest size. A coupling is the size of eQVzz/h, for the isotope's tabulated quadrupole moment Q (Stone, IAEA, INDC(NDS)-0833, 2021). A site's number counts its element's sites in the structure's order.", "Spin–orbit coupling is left out, which can move the gradients at and beside In and Sn. In our tests it moved some heavy elements' by next to nothing, and Bi's in Bi₂Se₃ by over half.", "The remaining notes are on the crystal's structure and ground state.", "r²SCAN puts grey tin, the reference for Sn, about 0.1 eV per atom too far below white tin, the metal (against the real difference in Mehl et al., arXiv:2010.07168). So a metal's formation energy can be about 0.1 eV too high for each Sn atom, as our fit to measured intermetallics also finds, with a wide scatter. That changes its energy above the hull only where elemental Sn is a competing phase."], "caution": "Some of these results are doubtful; see the notes after them.", "structure": {"cell": {"a": 3.279, "b": 4.073, "c": 28.952}, "sites": [["In", "4i", 0, 0, 0.1378], ["Sn", "2a", 0, 0, 0], ["Sn", "4i", 0, 0, 0.4293], ["Sn", "4j", 0.5, 0, 0.2812]], "relaxed_in": "r²SCAN", "starting_structure": "a calculated one from the Alexandria database"}, "values": {"sites": {"In": {"Vzz_1e21_V_per_m2": -1.82, "asymmetry": 0.79, "Vzz_axis": "along c", "isotope": "115In", "quadrupole_coupling_size_MHz": 34.0, "highest_NQR_line_MHz": 5.37}, "Sn1": {"Vzz_1e21_V_per_m2": -1.03, "asymmetry": 0.35}, "Sn2": {"Vzz_1e21_V_per_m2": -2.15, "asymmetry": 0.56}, "Sn3": {"Vzz_1e21_V_per_m2": 5.69, "asymmetry": 0.79}}}, "ground_state": {"method": "r²SCAN", "program": "dft", "energy_above_hull_meV_per_atom": 153, "magnetic_order": "none"}, "notes_on_the_results": {"notes": ["At In, a coarser mesh of k-points changes the gradient by 11%.", "By Löwdin's projections, In's p orbital along the axis of Vzz holds 0.59 electrons, and the two across it 0.57 each on average. These counts move charge from anions to cations, so they compare only between sites with like neighbours, and to about 0.03 electron. In our tests an imbalance of under 0.2 electron followed the gradient poorly.", "At Sn1, Sn2 and Sn3, a coarser mesh of k-points may change the gradient by up to a quarter, or by 0.04 × 10²¹ V/m² where it is small.", "The remaining notes are on the crystal's structure and ground state.", "The crystal's relaxation began in space group C2/m with 7 atoms in the primitive cell, and ended within 0.03 Å of the higher symmetry of space group Immm."]}, "run_times": {"this_property": ["r²SCAN single point with electric field gradients, 2 runs (7 atoms): 17 s (1,040 k-points) and 35 s (2,187 k-points) on 16 vCPUs (Intel Xeon).", "r²SCAN single point (7 atoms, 480 k-points): 11 s on 16 vCPUs (Intel Xeon).", "Together these used 17 vCPU-minutes."]}}